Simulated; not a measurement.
{"formula": "Ac3Cu2AlO9", "space_group": "P-3m1", "property": "effective masses", "method": {"name": "r²SCAN without spin–orbit coupling or phonons, as the bare bands' conductivity masses, averaged over each edge's carriers at 300 K", "program": "The DFT code and BoltzTraP2 26.3.1", "known_error": "We have no test on magnets, whose masses depend strongly on the functional."}, "notes": ["A carrier's mass is the harmonic mean over directions.", "The distance to the next band is the least at one k-point, among the states within 0.1 eV of the edge.", "Spin–orbit coupling on its heavy atoms can change the masses markedly.", "The moments are held in their order, which a real crystal may have lost at 300 K. Another order, even of nearly the same energy, can halve or double a heavy mass.", "The remaining notes are on the crystal's structure and ground state.", "r²SCAN can choose the wrong magnetic order, or give one to a crystal that really has none."], "caution": "Some of these results are doubtful; see the notes after them.", "structure": {"cell": {"a": 5.52, "c": 6.749}, "sites": [["Cu", "2d", "1/3", "2/3", 0.3308], ["Al", "1a", 0, 0, 0], ["Ac", "1b", 0, 0, 0.5], ["Ac", "2d", "1/3", "2/3", 0.8339], ["O", "3f", 0.5, 0, 0.5], ["O", "6i", 0.1631, 0.8369, 0.1625]], "relaxed_in": "r²SCAN", "starting_structure": "a calculated one from the Alexandria database"}, "values": {"electron_mass_mₑ": 0.74, "electron_masses_by_direction_mₑ": {"in the ab plane": 0.7, "along c": 0.81}, "electron_density_of_states_mass_mₑ": 1.8, "effective_density_of_conduction_states_at_300_K_per_cm3": 5.8e+19, "conduction_bottom_at": "L", "distance_to_the_next_conduction_band_of_its_spin_eV": 0.74, "hole_mass_mₑ": 2.1, "hole_masses_by_direction_mₑ": {"in the ab plane": 2.2, "along c": 1.8}, "hole_density_of_states_mass_mₑ": 6.4, "effective_density_of_valence_states_at_300_K_per_cm3": 4e+20, "valence_top_at": "A", "distance_to_the_next_valence_band_of_its_spin_eV": 0.0}, "ground_state": {"method": "r²SCAN", "program": "dft", "energy_above_hull_meV_per_atom": 28, "magnetic_order": "antiferromagnetic"}, "notes_on_the_results": {"notes": ["Two bands of one spin meet at the valence top, to within 5 meV.", "The gap of these bands, 0.60 eV, is well under HSE06's, 1.81, but HSE06 can overstate the gaps of such compounds, so either may be the nearer.", "The remaining notes are on the crystal's structure and ground state.", "Without a U, the gap in r²SCAN of a compound with moments on an open d shell can be several times too narrow."]}, "run_times": {"this_property": ["r²SCAN single point with band energies, 6 runs (15 atoms, 288 k-points, spin-polarised): from 54 s (bands at 38 k-points) to 4.6 min (bands at 320 k-points) on 16 vCPUs (Intel Xeon), summing to 14 min.", "BoltzTraP2, band interpolation and Boltzmann transport (15 atoms, 14 bands, 749 irreducible k-points): 22 s on 4 vCPUs (AMD EPYC).", "Together these used 3.8 vCPU-hours."]}}